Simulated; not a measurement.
{"formula": "La2MgIr3P4", "space_group": "P-4m2", "property": "Mössbauer parameters", "of": {"nucleus": "193Ir"}, "method": {"name": "r²SCAN", "program": "dft", "known_error": "These runs use's own PAW data, which differ from the ground state's."}, "notes": ["Spin–orbit coupling is left out, which can move the gradients at and beside Ir. In our tests it moved some heavy elements' by next to nothing, and Bi's in Bi₂Se₃ by over half.", "Where the asymmetry is near 1, the signs and Vzz's axis say little."], "values": {"sites": {"Ir1": {"isomer_shift_mm_per_s": -1.02, "quadrupole_splitting_mm_per_s": -0.57, "Vzz_1e21_V_per_m2": -3.71, "asymmetry": 0, "Vzz_axis": "along c"}, "Ir2": {"isomer_shift_mm_per_s": 0.56, "quadrupole_splitting_mm_per_s": -0.99, "Vzz_1e21_V_per_m2": -5.65, "asymmetry": 0.93, "Vzz_axis": "along c (towards a neighbouring P)"}}, "mean_isomer_shift_mm_per_s": 0.03}, "structure": {"cell": {"a": 4.245, "c": 9.836}, "sites": [["La", "2g", 0, 0.5, 0.2628], ["Mg", "1a", 0, 0, 0], ["Ir", "1b", 0.5, 0.5, 0], ["Ir", "2g", 0, 0.5, 0.6059], ["P", "1c", 0.5, 0.5, 0.5], ["P", "1d", 0, 0, 0.5], ["P", "2g", 0, 0.5, 0.8555]], "relaxed_in": "r²SCAN", "starting_structure": "a calculated one from the Alexandria database"}, "ground_state": {"method": "r²SCAN", "program": "dft", "energy_above_hull_meV_per_atom": 50, "magnetic_order": "none"}, "notes_on_the_results": {"notes": ["The parameters are for atoms at rest. Velocities are for the γ ray of 73 keV. The splitting has the sign of eQVzz, for the ground level's tabulated quadrupole moment Q of +751 mb (Stone, IAEA, INDC(NDS)-0833, 2021). A site's number counts its element's sites in the structure's order.", "By Löwdin's projections in the DFT code, Ir1's d orbitals hold 8.25 electrons, and dxy + dx²−y² − (dxz + dyz)/2 − dz² is +0.11, with z along the axis of Vzz; Ir2's d orbitals hold 8.02 electrons, and dxy + dx²−y² − (dxz + dyz)/2 − dz² is −0.14, with z along the axis of Vzz. These counts move charge from anions to cations, so they compare only between sites with like neighbours, and to about 0.03 electron. A positive imbalance makes Vzz more positive, but uneven p orbitals, which aren't counted, often outweigh it.", "The isomer shift is against Ir metal, from the density at the nucleus by a straight line that is fitted to the measured shifts of 7 sites. So few sites make the known error itself unsure, and five of them are complex ions, which we calculated in salts of our own choice."]}, "run_times": {"this_property": ["r²SCAN single point with electric field gradients (10 atoms, 2,250 k-points): 3.5 min on 4 vCPUs (Intel Xeon).", "r²SCAN single point with electric field gradients on a coarser k-mesh as a check (10 atoms, 1,024 k-points): 79 s on 4 vCPUs (Intel Xeon).", "r²SCAN single point (10 atoms, 486 k-points): 27 s on 4 vCPUs (AMD EPYC).", "Together these used 21 vCPU-minutes."]}}